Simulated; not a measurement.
{"formula": "BiV0.75As0.25O4", "space_group": "I4_1/a", "property": "random alloy", "of": {"alloy": "BiV1-xAsxO4", "x": 0.25}, "method": {"name": "r²SCAN on a special quasirandom cell of 120 atoms, at 0 K and without the entropy of mixing; the gap is HSE06's without spin–orbit coupling, self-consistent on one k-point, plus what a dense mesh adds in the end members, and with degenerate band edges averaged", "program": "The DFT code, and icet 4.0 for the arrangement", "known_error": "In our tests on 25 oxides of early transition metals to which it gave 2 to 4 eV, HSE06 missed the measured gap, mostly an edge of absorption, by 0.4 eV on average, and was usually too wide; in 15 alloys, mostly of tetrahedral semiconductors, its bowing was 0.2 eV off on average."}, "notes": ["A point with no name holds a band edge of an end member, and in the alloy may lie on a valley's slope.", "In our tests two codes' mixing energies differed by up to 1.3 meV per atom, which here would be 0.04 eV in the interaction parameter.", "The distances are means over each shared site's 4 nearest atoms.", "Coordinates of k are in the reciprocal axes of the conventional cell."], "caution": "Some of these results are doubtful; see the notes after them.", "values": {"band_gap_eV": 3.51, "band_gap_with_spin_orbit_eV": 3.36, "gap_type": null, "valence_top_at": "near k = (0.44, 0.2, 0)", "conduction_bottom_at": "near k = (0.5, 0.09, 0)", "least_direct_gap_eV": 3.55, "gaps_to_the_conduction_edge_at_other_points_eV": {"near k = (0.5, 0.07, 0.14)": 3.52, "near k = (0.58, 0.16, 0)": 3.55, "near k = (0.4, 0.02, 0)": 3.59, "near k = (0.39, 0.02, 0)": 3.61}, "bowing_at_this_x_eV": 0.81, "bowing_with_spin_orbit_eV": 0.34, "end_members_gaps_in_this_structure_eV": {"BiVO4": 3.29, "BiAsO4": 4.38}, "mixing_energy_meV_per_atom": -1.0, "interaction_parameter_eV_per_shared_site": -0.031, "formation_energy_eV_per_atom": -1.946, "density_g_per_cm3": 7.19, "volume_Å3_per_atom": 12.7, "volume_above_vegards_law_percent": 0.0, "mean_nearest_neighbour_distances_Å": {"V–O": 1.72, "As–O": 1.7}}, "structure": {"origin_choice": 2, "cell": {"a": 5.115, "c": 11.644}, "sites": [["Bi", "4a", 0, 0.25, 0.125], [{"V": 0.75, "As": 0.25}, "4b", 0, 0.25, 0.625], ["O", "16f", 0.1393, 0.0018, 0.7033]], "relaxed_in": "r²SCAN", "starting_structure": "one between the relaxed BiVO4 and BiAsO4, both begun in the structure of BiVO4, which is a calculated one from the Materials Project"}, "ground_state": {"method": "r²SCAN", "program": "dft", "energy_above_hull_meV_per_atom": 0}, "notes_on_the_results": {"notes": ["The direct and indirect gaps are too close to tell which is the smaller.", "The gap with spin–orbit coupling is HSE06's, less the 0.15 eV that the coupling takes from r²SCAN's gap in this cell.", "The bowing is of the gap from near k = (0.44, 0.2, 0) to near k = (0.5, 0.09, 0), which is 3.33 eV in BiVO4 and 4.65 in BiAsO4.", "The structure is the supercell's average, in BiVO4's symmetry, and the atoms lie up to 0.05 Å from its sites. A learned potential took the relaxation's first steps, and DFT finished it.", "The formation energy is relative to rhombohedral Bi, black As (not its usual form), bcc V and O₂ molecules."]}, "run_times": {"this_property": ["r²SCAN single point, 6 runs (12 atoms): from 8 s (36 k-points) to 16 s (75 k-points, spin-polarised) on 4 vCPUs (AMD EPYC), summing to 75 s.", "r²SCAN relaxation, 4 runs: from 6 s (12 atoms, 256 k-points, 2 steps) to 1.8 min (120 atoms, 2×2×2 k-mesh, 4 steps) on 16 vCPUs (AMD EPYC), summing to 2.2 min.", "r²SCAN relaxation, 3 runs (12 atoms): from 8 s (36 k-points, 2 steps) to 14 s (75 k-points, 6 steps) on 4 vCPUs (AMD EPYC), summing to 32 s.", "r²SCAN single point with band energies, 3 runs: from 7 s (12 atoms, 75 k-points, bands at 125 k-points) to 91 s (120 atoms, 1 k-point, bands at 15 k-points) on 16 vCPUs (AMD EPYC), summing to 1.8 min.", "r²SCAN single point with band energies, 6 runs (12 atoms): from 7 s (10 k-points, bands at 9 k-points) to 17 s (75 k-points, bands at 66 k-points) on 4 vCPUs (AMD EPYC), summing to 69 s.", "r²SCAN+SOC single point with band energies, 3 runs: from 9 s (12 atoms, 36 k-points, bands at 13 k-points) to 2.6 min (120 atoms, 1 k-point, bands at 2 k-points) on 16 vCPUs (AMD EPYC), summing to 3.0 min.", "r²SCAN+SOC single point with band energies, 2 runs (12 atoms, 10 k-points, bands at 9 k-points): 16 to 17 s each on 4 vCPUs (AMD EPYC).", "The learned potential PET-MAD, first guess at the structure, which DFT may not use (12 atoms): 11 s on 4 vCPUs (Intel Xeon).", "The learned potential PET-MAD, relaxations of the shaken end members, with the choice of their supercell (120 atoms): 36 s on 4 vCPUs (Intel Xeon).", "HSE06 single point with band energies, 4 runs (12 atoms, bands at 9 k-points): from 22 s (32 k-points) to 31 s (10 k-points) on 16 vCPUs (AMD EPYC), summing to 1.8 min.", "icet and the learned potential PET-MAD, search for a special quasirandom structure, and its relaxation to start DFT from (120 atoms): 36 s on 4 vCPUs (Intel Xeon).", "HSE06 single point with unfolded bands (120 atoms, 1 k-point, bands at 8 k-points): 85 min on 16 vCPUs (AMD EPYC).", "Together these used 25 vCPU-hours.", "Of these, the runs added for a random alloy's supercell (methods run: r²SCAN, a learned potential, HSE06, r²SCAN+SOC) used 25 vCPU-hours.", "A calculation may also rest on runs that weren't added for it.", "Its runs, timed or not, include those on its pure end members."]}}